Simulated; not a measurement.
{"formula": "AuSe4S2Cl2", "space_group": "P-1", "property": "relaxed structure and formation energy", "method": {"name": "r²SCAN+rVV10", "program": "dft", "known_error": "On crystals of molecules or chains in our tests, it missed measured formation enthalpies by 0.07 eV per atom and volumes by 3% on average. Its competing phases and elements may have used any of our builds. Put on one zero, their energies agreed within 0.13 meV per atom in nine of ten, but about one magnetic run in fifty ended in another state."}, "notes": ["The values with spin–orbit coupling rest on a further run, with no atom moved and the spins started along c. All the others leave it out.", "The hull is built from a list of measured and predicted phases of these elements, in the same method. Most of those were relaxed by a learned potential and then loosely by DFT, which in a few left the potential's cell as it was.", "In our tests the cohesive energies of 22 transition metals missed by 0.4 eV per atom on average, and a compound carries its elements' errors in proportion.", "A label such as Se1 counts that element's sites, in the structure's order.", "The formation energy is relative to fcc Au, trigonal Se, orthorhombic S₈ and Cl₂ molecules.", "Our list of phases has no other structure of this formula, so none was compared.", "Its gap is called direct or indirect in the zone of the magnetic cell, which is twice as large as the crystal's primitive cell and folds its bands.", "Without a U, the gap in r²SCAN+rVV10 of a compound with moments on an open d shell can be several times too narrow.", "r²SCAN+rVV10 can choose the wrong magnetic order, or give one to a crystal that really has none."], "structure": {"cell": {"a": 4.227, "b": 7.592, "c": 7.885, "alpha": 67.12, "beta": 81.92, "gamma": 85.85}, "sites": [["Au", "1a", 0, 0, 0], ["Se", "2i", 0.1467, 0.2356, 0.4726], ["Se", "2i", 0.198, 0.7232, 0.2748], ["S", "2i", -0.0305, 0.4809, 0.2449], ["Cl", "2i", 0.4035, 0.8829, 0.8136]], "relaxed_in": "r²SCAN+rVV10", "before_relaxation": {"source": "a calculated one, made by putting other elements into a structure from the Materials Project or the Crystallography Open Database and relaxing it with the learned potential PET-OMat", "space_group": "P-1", "cell": {"a": 5.031, "b": 7.713, "c": 8.01, "alpha": 68, "beta": 76.61, "gamma": 83.55}, "sites": [["Au", "1a", 0, 0, 0], ["Se", "2i", 0.1628, 0.2443, 0.4659], ["Se", "2i", 0.1682, 0.7307, 0.2696], ["S", "2i", 0.0044, 0.4787, 0.25], ["Cl", "2i", 0.3867, 0.9149, 0.8033]]}}, "values": {"formation_energy_eV_per_atom": -0.123, "energy_above_hull_meV_per_atom": 67, "cohesive_energy_eV_per_atom": 2.72, "band_gap_eV": 0.4, "gap_is_direct": false, "least_direct_gap_eV": 0.52, "density_g_per_cm3": 4.66, "volume_Å3_per_atom": 25.64, "magnetic_order": "antiferromagnetic", "kind_of_order_is_decided_in_this_method": true, "net_moment_μB_per_formula_unit": 0.0, "formation_energy_with_spin_orbit_eV_per_atom": -0.121, "band_gap_with_spin_orbit_eV": 0.39, "dimensions_of_bonding": 1, "is_polar": false, "nearest_neighbours_Å": {"Se–S": 2.2, "Au–Cl": 2.44}, "neighbours": {"Au": "2 Cl at 2.44 Å and 2 Se at 2.55 Å [AuCl₂Se₂ square, angles 85 to 95°]", "Se1": "1 S at 2.20 Å and 1 Se at 2.41 Å (S–Se–Se 98°)", "Se2": "1 S at 2.24 Å, 1 Se at 2.41 Å and 1 Au at 2.55 Å", "S": "2 Se at 2.20 and 2.24 Å (101° apart)", "Cl": "1 Au at 2.44 Å"}, "lowest_mixture_of_other_formulas": [{"formula": "AuSeCl", "space_group": "Pnma", "share_of_atoms": 0.333, "formation_energy_eV_per_atom": -0.343, "structure_is_by_analogy": true}, {"formula": "Se3Cl2", "space_group": "P2_1/c", "share_of_atoms": 0.278, "formation_energy_eV_per_atom": -0.272, "structure_is_by_analogy": true}, {"formula": "S", "share_of_atoms": 0.222}, {"formula": "Se", "share_of_atoms": 0.167}], "energy_above_that_mixture_meV_per_atom": 67}, "notes_on_the_results": {"notes": ["DFT reaches this structure both by itself and after a learned potential has taken the relaxation's first steps. No distortion of lower symmetry was looked for, except any that an order of spins or orbitals brings, so the crystal may be unstable against one.", "The strongest bonds, judged by their lengths, form chains, and the shortest contact between those is Se–Cl at 3.11 Å."]}, "run_times": {"relaxation_and_ground_state": ["The learned potential PET-MAD, first guess at the structure, which DFT may not use (9 atoms): 11 s on 4 vCPUs (Intel Xeon).", "r²SCAN+rVV10 single point, 24 runs (spin-polarised): from 5 s (9 atoms, 54 k-points, light settings) to 23 s (9 atoms, 144 k-points, light settings) on 16 vCPUs (Intel Xeon), summing to 4.8 min.", "r²SCAN+rVV10 single point (9 atoms, 54 k-points, light settings): 7 s on 4 vCPUs (AMD EPYC).", "r²SCAN+rVV10 relaxation, 6 runs (spin-polarised): from 10 s (9 atoms, 48 k-points, 2 steps) to 48 s (18 atoms, 100 k-points, 6 steps) on 16 vCPUs (Intel Xeon), summing to 2.8 min.", "r²SCAN+rVV10 single point with band energies, 4 runs (18 atoms, spin-polarised): from 24 s (36 k-points, bands at 15 k-points) to 84 s (100 k-points, bands at 198 k-points) on 16 vCPUs (Intel Xeon), summing to 3.5 min.", "r²SCAN+rVV10+SOC single point with band energies (18 atoms, 36 k-points, bands at 15 k-points): 60 s on 16 vCPUs (Intel Xeon).", "Together these used 3.3 vCPU-hours."]}}